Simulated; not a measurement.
{"material": "Pnma FeB(110) on Imm2 Cu₂GeTe₃(010)", "family": "joints between two conductors", "design": {"substrate": "Cu2GeTe3", "film": "FeB", "fit": 1}, "method": "One abrupt interface between two stoichiometric slabs in vacuum, at 0 K, with the film strained to the substrate. Indices are on the axes of each space group's standard setting. Each crystal was relaxed beforehand in r²SCAN+rVV10 in VASP. The learned potential PET-MAD ranked its faces and endings, and with D3 chose the arrangement, and but for magnetic metals and some other magnets set the film's thinning and inner displacements and each slab's far face, which DFT holds as they are. r²SCAN+rVV10 in our DFT code (PAW, 480 eV, dipole correction) relaxed up to 6 Å on each side of the interface, and the same atoms of each slab alone, for up to three pairs of endings. The values are those of the pair with the highest work of separation less the cost of its two cuts, which is the potential's less what the bare slabs gain in DFT.", "check_against_measurements": {"summary": "The works were compared with published values for 30 pairs. The 6 pairs of solid elements, whose values rest on estimated surface energies, were 0.27 J/m² off (root mean square), but the 24 of a metal on a carbide, nitride or boride, mostly measured as liquid drops and then raised by 28% (the median by which the solid metals' calculated surface energies exceed their liquids' measured surface tensions), were 1.3 J/m² too high on average, and their differences hardly beat predicting none (1.15 against 1.26 J/m²). The work functions of 41 faces, nearly all of elements, were 0.31 eV off, and 0.11 eV too low on average. Works between other compounds, and the distance, are unchecked. About a fifth of the library was added after this comparison: most of its magnets, ordered alloys and semimetals, every crystal of over 24 atoms, and those with Pr, Nd or a noble gas.", "properties": {"work of separation": {"bar": "missed, with an error in a change of 1.18 J/m², against a bar of 0.45 and 1.44 for predicting no change", "least_change_taken_as_resolved": "1.45 J/m²"}, "contact potential": {"bar": "missed, with an error in a change of 0.41 eV, against a bar of 0.30 and 0.82 for predicting no change", "least_change_taken_as_resolved": "0.45 eV"}}}, "warnings": ["r²SCAN often makes a magnetic metal's moments too large, as it may FeB's.", "Nothing tests how far the two crystals would react in time, or whether this interface could be grown. Other faces, endings or oxygen contents can give very different values."], "caution": "Some of these results are doubtful; see the notes after them.", "substrate": {"formula": "Cu2GeTe3", "space_group": "Imm2", "lattice_lengths_A": [4.28, 12.592, 5.886], "face": "(010)", "cells_in_the_ending": 1, "outer_planes_before_relaxing": "CuTe, GeTe at 2.2 Å", "on_the_relaxed_bare_face": "each element's outermost atom lies at a depth of 0.0 Å for Te, 0.7 Å for Cu and 2.2 Å for Ge", "bare_work_function_eV": 4.68}, "film": {"formula": "FeB", "space_group": "Pnma", "lattice_lengths_A": [5.477, 2.916, 4.067], "face": "(110)", "cells_in_the_ending": 1, "outer_planes_before_relaxing": "Fe, B₂ at 0.5 Å, Fe at 0.9 Å, Fe at 1.3 Å", "on_the_relaxed_bare_face": "each element's outermost atom lies at a depth of 0.0 Å for Fe and 0.2 Å for B", "note": "The lattice lengths are the unstrained crystal's, and the bare levels the strained film's.", "bare_work_function_eV": 4.85}, "fit": "3 cells of FeB(110) on 3 of Cu₂GeTe₃(010), with [1-11] along [10-1], in 75.6 Å² and 144 atoms; the film is strained by +2.8% and −2.9% in the plane and +0.1% along its normal", "values": {"work_of_separation_J_per_m2": 1.31, "shortest_distance_across_A": 2.0, "contact_potential_eV": 0.17}, "standard_errors": {}, "definitions": {"work_of_separation_J_per_m2": "The energy to part the interface into two relaxed slabs, with the film still strained.", "shortest_distance_across_A": "The shortest distance between an atom of the substrate and one of the film.", "contact_potential_eV": "The film's work function less the substrate's, on the bare faces that join."}, "search": ["the learned potential PET-MAD, with D3's dispersion, relaxed 32 placings of 2 pairs of endings, and has a work of separation of 2.04 J/m² for this one", "Cu₂GeTe₃ ends, before relaxing and in one cell of its face, in CuTe, GeTe at 2.2 Å", "FeB ends, before relaxing and in one cell of its face, in Fe, B₂ at 0.5 Å, Fe at 0.9 Å, Fe at 1.3 Å", "the potential has no spin, and was given Cr in place of Fe", "in the search, magnetic FeB kept its bulk's structure throughout"], "other_endings": ["in the same DFT with FeB ending in B, Fe at 0.4 Å, Fe at 0.7 Å, B₂ at 1.2 Å (the cut goes through a plane of B₂, and leaves it partly filled, with B), which ranks 0.07 J/m² behind: contact potential +0.32 eV and work of separation 1.43 J/m², with a bare work function of 5.01 eV for FeB and B–Cu nearest across (its joined cell's furthest atom, of Cu, moved 1.83 Å; less sure, for a rearranged joined cell and the start of a reaction or of mixing)"], "bonding": "shortest distance across 2.00 Å (B–Cu, the film's atom first); contacts within 1.17 times their covalent radii and 0.7 Å of both atoms' shortest: B–Cu 6.6 per nm² at 2.00–2.18 Å, B–Te 2.6 per nm² at 2.23–2.34 Å, Fe–Cu 10.6 per nm² at 2.45–2.64 Å, Fe–Te 10.6 per nm² at 2.61–3.03 Å", "magnetism": ["bulk FeB is ferromagnetic, with 2.2 µB on Fe and 2.0 µB for each formula unit, which came lowest from 10 collinear starts in VASP's r²SCAN before it was relaxed, by 5 meV for each magnetic atom; longer and non-collinear orders weren't tried, and the real crystal's may differ", "in our DFT code's spheres, which differ from VASP's, its magnetic atoms nearest the interface have 1.9 to 2.4 µB on Fe, against 2.2 to 2.5 µB on Fe at the bare face; inside the slab they have 2.1 µB on Fe", "with spins started as in the bulk, the joined cell has 113.0 µB, and its parts 114.5"], "moments_of_the_structures_atoms_bohr_magnetons": [-0.0, 0.0, 0.0, 0.0, 0.0, 0.0, 0.01, -0.0, 0.01, -0.01, 0.03, 0.01, 0.0, 0.0, 0.0, 0.0, 0.0, 0.0, 0.02, -0.0, 0.01, -0.0, -0.0, -0.01, 0.0, 0.0, 0.0, -0.0, -0.0, 0.0, -0.0, 0.01, 0.0, 0.02, 0.01, 0.0, 2.74, -0.12, -0.15, 2.21, 2.23, -0.06, -0.06, 2.18, 2.17, -0.06, -0.06, 2.02, 2.06, -0.05, -0.05, 2.13, 2.1, -0.05, -0.05, 2.11, 2.08, -0.05, -0.05, 2.1, 2.08, -0.05, -0.05, 2.15, 2.25, -0.06, -0.04, 2.22, 1.94, -0.07, -0.08, 2.4, 2.74, -0.12, -0.15, 2.21, 2.23, -0.06, -0.06, 2.17, 2.17, -0.06, -0.06, 2.02, 2.06, -0.05, -0.05, 2.11, 2.11, -0.05, -0.05, 2.06, 2.05, -0.05, -0.05, 2.08, 2.14, -0.05, -0.05, 2.14, 2.11, -0.06, -0.05, 1.82, 2.12, -0.09, -0.07, 2.19, 2.74, -0.12, -0.15, 2.21, 2.23, -0.06, -0.06, 2.18, 2.17, -0.06, -0.06, 2.01, 2.06, -0.05, -0.05, 2.11, 2.13, -0.05, -0.05, 2.08, 2.04, -0.05, -0.05, 2.1, 2.15, -0.06, -0.06, 2.04, 2.14, -0.05, -0.06, 2.11, 2.11, -0.11, -0.07, 2.18], "structure": {"cell_A": [[4.28, 5.886, 0.0], [-8.56, 5.886, 0.0], [0.0, 0.0, 38.4]], "symbols": "Te Cu Ge Te Cu Te Te Cu Ge Te Cu Te Te Cu Ge Te Cu Te Te Cu Ge Te Cu Te Te Cu Ge Te Cu Te Te Cu Ge Te Cu Te Fe B B Fe Fe B B Fe Fe B B Fe Fe B B Fe Fe B B Fe Fe B B Fe Fe B B Fe Fe B B Fe Fe B B Fe Fe B B Fe Fe B B Fe Fe B B Fe Fe B B Fe Fe B B Fe Fe B B Fe Fe B B Fe Fe B B Fe Fe B B Fe Fe B B Fe Fe B B Fe Fe B B Fe Fe B B Fe Fe B B Fe Fe B B Fe Fe B B Fe Fe B B Fe Fe B B Fe", "substrate_atoms": 36, "positions_from_the_learned_potential_A": [[-2.15, 10.25, 7.65], [-4.28, 5.49, 8.33], [-2.14, 9.02, 9.91], [-4.28, 7.38, 9.95], [-4.28, 5.9, 12.03], [-6.42, 4.54, 12.11], [-4.3, 7.45, 14.04], [-2.11, 8.63, 13.89], [-4.44, 6.08, 16.24], [-2.11, 10.25, 15.87], [-3.24, 10.4, 18.09], [-0.36, 7.99, 18.16], [2.13, 4.37, 7.65], [-4.28, 11.37, 8.33], [2.14, 3.13, 9.91], [-0.0, 1.5, 9.95], [0.0, 0.02, 12.03], [2.14, 4.54, 12.11], [-0.06, 1.54, 14.18], [-6.48, 8.7, 13.97], [-0.02, 0.09, 16.5], [2.15, 4.42, 16.0], [1.73, 4.38, 18.51], [-4.92, 7.7, 18.27], [-2.15, 4.37, 7.65], [-0.0, 5.49, 8.33], [-2.14, 3.13, 9.91], [-0.0, 7.38, 9.95], [0.0, 5.9, 12.03], [-2.14, 4.54, 12.11], [0.08, 7.47, 14.02], [-2.11, 3.04, 14.27], [0.03, 6.07, 16.22], [-2.31, 4.6, 16.68], [-3.91, 4.65, 19.23], [-0.23, 2.57, 17.95], [-1.49, 6.61, 30.75], [-0.15, 4.89, 30.38], [-3.4, 5.98, 30.2], [-2.04, 4.22, 29.83], [-4.6, 4.39, 29.46], [-3.25, 2.63, 29.09], [-0.79, 5.68, 28.91], [0.56, 3.95, 28.54], [-2.75, 6.18, 28.17], [-1.41, 4.45, 27.8], [-4.66, 5.54, 27.62], [-3.3, 3.78, 27.25], [-0.16, 5.92, 26.89], [-0.23, 8.08, 26.52], [-2.05, 5.25, 26.33], [-0.7, 3.52, 25.96], [-4.01, 5.75, 25.6], [-2.67, 4.02, 25.23], [-5.92, 5.11, 25.05], [-4.56, 3.35, 24.68], [-1.42, 5.48, 24.31], [-0.06, 3.72, 23.94], [-3.31, 4.81, 23.76], [-1.96, 3.09, 23.39], [-5.27, 5.31, 23.02], [-3.93, 3.59, 22.65], [-1.47, 6.64, 22.47], [-0.12, 4.88, 22.1], [-2.68, 5.05, 21.74], [-1.32, 3.29, 21.37], [-4.57, 4.38, 21.18], [-3.22, 2.65, 20.81], [-0.83, 6.84, 20.45], [-0.91, 9.04, 20.08], [-2.73, 6.21, 19.9], [-1.38, 4.45, 19.53], [-0.07, 2.69, 30.75], [-7.28, 6.85, 30.38], [-1.97, 2.05, 30.2], [3.66, 6.18, 29.83], [1.1, 6.35, 29.46], [2.46, 4.59, 29.09], [0.64, 1.75, 28.91], [-6.58, 5.92, 28.54], [-1.33, 2.26, 28.17], [0.02, 0.53, 27.8], [1.05, 7.51, 27.62], [2.4, 5.75, 27.25], [1.27, 1.99, 26.89], [1.2, 4.16, 26.52], [-0.62, 1.32, 26.33], [-7.84, 5.48, 25.96], [-2.59, 1.82, 25.6], [3.04, 5.98, 25.23], [-0.21, 7.07, 25.05], [1.14, 5.31, 24.68], [0.01, 1.56, 24.31], [-7.19, 5.68, 23.94], [2.4, 6.77, 23.76], [-4.82, 10.93, 23.39], [0.43, 7.28, 23.02], [1.78, 5.55, 22.65], [-0.05, 2.72, 22.47], [-7.25, 6.84, 22.1], [-1.25, 1.13, 21.74], [-4.17, 11.14, 21.37], [1.14, 6.34, 21.18], [2.48, 4.62, 20.81], [0.6, 2.92, 20.45], [0.52, 5.12, 20.08], [-1.31, 2.28, 19.9], [0.05, 0.52, 19.53], [-2.92, 10.54, 30.75], [-1.58, 8.81, 30.38], [-4.83, 9.9, 30.2], [-3.47, 8.14, 29.83], [-6.03, 8.31, 29.46], [-4.67, 6.55, 29.09], [-2.22, 9.6, 28.91], [-0.87, 7.88, 28.54], [-4.18, 10.1, 28.17], [-2.84, 8.38, 27.8], [2.47, 3.58, 27.62], [-4.73, 7.71, 27.25], [-1.58, 9.84, 26.89], [-5.93, 6.12, 26.52], [-3.48, 9.17, 26.33], [-2.13, 7.44, 25.96], [-5.44, 9.67, 25.6], [-4.1, 7.94, 25.23], [1.21, 3.15, 25.05], [-5.99, 7.27, 24.68], [-2.84, 9.41, 24.31], [-1.49, 7.65, 23.94], [-4.74, 8.74, 23.76], [-3.39, 7.01, 23.39], [1.86, 3.35, 23.02], [-5.36, 7.51, 22.65], [-2.9, 10.56, 22.47], [-1.54, 8.8, 22.1], [-4.1, 8.97, 21.74], [-2.75, 7.21, 21.37], [-6.0, 8.3, 21.18], [-4.65, 6.58, 20.81], [-6.53, 4.88, 20.45], [-6.62, 7.08, 20.08], [-4.16, 10.13, 19.9], [-2.8, 8.37, 19.53]], "relaxed_positions_A": [[-2.15, 10.25, 7.65], [-4.28, 5.49, 8.33], [-2.14, 9.02, 9.91], [-4.28, 7.38, 9.95], [-4.28, 5.9, 12.03], [-6.42, 4.54, 12.11], [-4.36, 7.51, 13.97], [-2.15, 8.66, 13.89], [-4.44, 6.06, 16.11], [-2.15, 10.19, 15.93], [-3.35, 10.41, 18.15], [-0.28, 8.0, 18.21], [2.13, 4.37, 7.65], [-4.28, 11.37, 8.33], [2.14, 3.13, 9.91], [-0.0, 1.5, 9.95], [0.0, 0.02, 12.03], [2.14, 4.54, 12.11], [-0.07, 1.56, 14.09], [-6.52, 8.8, 14.05], [-0.03, 0.1, 16.32], [2.03, 4.48, 16.1], [1.84, 4.15, 18.62], [-4.84, 7.66, 18.22], [-2.15, 4.37, 7.65], [-0.0, 5.49, 8.33], [-2.14, 3.13, 9.91], [-0.0, 7.38, 9.95], [0.0, 5.9, 12.03], [-2.14, 4.54, 12.11], [0.02, 7.45, 14.0], [-2.16, 3.01, 14.18], [-0.17, 6.07, 16.19], [-2.37, 4.45, 16.31], [-3.83, 4.64, 19.28], [-0.32, 2.45, 18.0], [-1.46, 6.63, 30.77], [-0.12, 4.9, 30.4], [-3.37, 5.99, 30.21], [-2.01, 4.23, 29.85], [-4.57, 4.4, 29.48], [-3.22, 2.64, 29.11], [-0.76, 5.7, 28.93], [0.59, 3.97, 28.56], [-2.72, 6.2, 28.19], [-1.38, 4.47, 27.82], [-4.63, 5.56, 27.64], [-3.27, 3.8, 27.27], [-0.13, 5.93, 26.9], [-0.2, 8.1, 26.54], [-2.02, 5.26, 26.35], [-0.67, 3.54, 25.98], [-3.98, 5.76, 25.62], [-2.64, 4.04, 25.25], [-5.89, 5.13, 25.06], [-4.53, 3.37, 24.7], [-1.39, 5.51, 24.33], [-0.03, 3.73, 23.97], [-3.28, 4.83, 23.77], [-1.96, 3.12, 23.4], [-5.25, 5.31, 23.05], [-3.93, 3.61, 22.66], [-1.46, 6.67, 22.48], [-0.12, 4.88, 22.15], [-2.62, 5.05, 21.72], [-1.3, 3.27, 21.38], [-4.58, 4.41, 21.2], [-3.22, 2.63, 20.88], [-0.75, 6.78, 20.48], [-0.96, 9.11, 20.15], [-2.67, 6.22, 19.87], [-1.33, 4.48, 19.66], [-0.04, 2.71, 30.77], [-7.25, 6.87, 30.4], [-1.94, 2.07, 30.21], [3.7, 6.2, 29.85], [1.13, 6.37, 29.48], [2.49, 4.61, 29.11], [0.67, 1.77, 28.93], [-6.55, 5.93, 28.56], [-1.3, 2.27, 28.19], [0.05, 0.55, 27.82], [1.08, 7.52, 27.64], [2.44, 5.76, 27.27], [1.3, 2.01, 26.9], [1.23, 4.17, 26.54], [-0.59, 1.34, 26.35], [-7.81, 5.5, 25.98], [-2.56, 1.84, 25.62], [3.07, 6.0, 25.25], [-0.18, 7.09, 25.06], [1.17, 5.33, 24.7], [0.03, 1.59, 24.34], [-7.17, 5.69, 23.97], [2.42, 6.78, 23.78], [-4.82, 10.95, 23.42], [0.46, 7.26, 23.02], [1.79, 5.57, 22.67], [-0.03, 2.74, 22.5], [-7.26, 6.83, 22.17], [-1.23, 1.15, 21.76], [-4.2, 11.12, 21.41], [1.2, 6.33, 21.11], [2.48, 4.6, 20.94], [0.66, 2.88, 20.53], [0.6, 5.09, 20.08], [-1.34, 2.27, 19.97], [0.06, 0.52, 19.71], [-2.89, 10.55, 30.77], [-1.55, 8.83, 30.4], [-4.79, 9.92, 30.21], [-3.44, 8.16, 29.85], [-6.0, 8.33, 29.48], [-4.64, 6.57, 29.11], [-2.18, 9.62, 28.93], [-0.84, 7.89, 28.56], [-4.15, 10.12, 28.19], [-2.81, 8.4, 27.82], [2.5, 3.6, 27.64], [-4.7, 7.73, 27.27], [-1.55, 9.86, 26.9], [-5.9, 6.13, 26.54], [-3.45, 9.19, 26.35], [-2.1, 7.46, 25.98], [-5.41, 9.69, 25.62], [-4.07, 7.96, 25.25], [1.24, 3.17, 25.06], [-5.96, 7.29, 24.7], [-2.82, 9.43, 24.33], [-1.46, 7.65, 23.96], [-4.7, 8.73, 23.77], [-3.38, 7.03, 23.38], [1.89, 3.32, 23.04], [-5.34, 7.52, 22.63], [-2.9, 10.58, 22.51], [-1.56, 8.81, 22.15], [-4.09, 9.0, 21.74], [-2.72, 7.2, 21.34], [-5.97, 8.3, 21.13], [-4.66, 6.6, 20.79], [-6.55, 4.89, 20.53], [-6.6, 7.03, 20.11], [-4.23, 10.17, 19.93], [-2.76, 8.37, 19.62]], "largest_force_eV_per_A": 0.076}, "notes_on_the_results": {"warnings": ["The joined cell has rearranged, moving an atom of Cu in Cu₂GeTe₃ by 2.6 Å, and another search could end elsewhere.", "The crystals have begun to react or mix, and the values include that. These atoms have lost at least half of their shortest bonds to their own crystal, and are bonded to the other: 1 Cu of Cu₂GeTe₃ (from Te to B)."]}, "run_times": ["structure search with the learned potential PET-MAD and D3 (144 atoms): 279 s on 16 vCPUs (AMD EPYC).", "r²SCAN+rVV10 relaxation of a slab in our DFT code, 5 runs (36 to 144 atoms): 25 to 3,199 s each on 16 vCPUs (AMD EPYC).", "r²SCAN+rVV10 single point of a slab in our DFT code, 4 runs (108 to 144 atoms): 178 to 560 s each on 60 vCPUs (AMD EPYC, Intel Xeon).", "r²SCAN+rVV10 single point of a slab in our DFT code (36 atoms): 157 s on 16 vCPUs (Intel Xeon)."]}